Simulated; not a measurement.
{"formula": "TaSe2", "space_group": "R3m", "property": "electron–phonon coupling and superconductivity", "method": {"name": "An attempt at harmonic phonons and their coupling to the electrons by linear response in r²SCAN, without spin–orbit coupling", "program": "dft", "known_error": "In our tests, several metals that have been made had an imaginary phonon in PBEsol, and of the 48 that didn't, three had one in r²SCAN."}, "notes": ["The run wasn't on the structure given, but on the one to which it relaxes again in r²SCAN without dispersion forces or moments."], "caution": "The crystal's structure or ground state is in some doubt; see the notes after the results.", "values": {"electron_phonon_coupling_lambda": null, "superconducting_temperature_K": null}, "structure": {"cell": {"a": 3.469, "c": 38.142}, "sites": [["Ta", "3a", 0, 0, 0], ["Ta", "3a", 0, 0, 0.1662], ["Se", "3a", 0, 0, 0.2903], ["Se", "3a", 0, 0, 0.4561], ["Se", "3a", 0, 0, 0.543], ["Se", "3a", 0, 0, 0.7097]], "relaxed_in": "r²SCAN+rVV10", "starting_structure": "a calculated one from the Materials Project"}, "ground_state": {"method": "r²SCAN+rVV10", "program": "dft", "energy_above_hull_meV_per_atom": 9, "magnetic_order": "ferromagnetic", "kind_of_order_is_decided_in_this_method": false}, "notes_on_the_results": {"notes": ["No value is given. The ground state has moments, which a run in PBEsol didn't keep, and this calculation is of the crystal without them.", "In r²SCAN it has an imaginary harmonic phonon, of 9.8i meV at q = (0.25, 0, 1) in the reciprocal axes of the cell that is given. The crystal may distort, or be held by its atoms' own motion, or the functional may be wrong. In that phonon, Ta has 73% of the atoms' mean square displacement and Se 27%. That displacement is 76% in the plane of a and b and 24% along c. Of the mean square motion between Ta and its nearest neighbours (Se), 12% is along the bonds and the rest across them.", "The remaining notes are on the crystal's structure and ground state.", "The crystal lies 9 meV per atom above another structure of this formula, a measured one (COD 2310532) in space group P6_3/mmc.", "The magnetic order is undecided, since a rougher run with opposed spins, which are slight within the atomic spheres, ended near or below parallel spins and wasn't followed up. DFT often gives a metal weak moments that the real one lacks, so this one's may not be real.", "The ground state leaves out spin–orbit coupling, which is strong on Ta, and can change or remove the moments, and with them the order and any gap."]}, "run_times": {"this_property": ["r²SCAN single point (6 atoms, 100 k-points): 7 s on 4 vCPUs (AMD EPYC).", "r²SCAN relaxation (6 atoms, 289 k-points, 6 steps): 23 s on 4 vCPUs (AMD EPYC).", "r²SCAN relaxation (6 atoms, 675 k-points, 5 steps): 11 s on 16 vCPUs (AMD EPYC).", "r²SCAN DFPT electron–phonon coupling with its ground state, Boltzmann resistivity and Eliashberg equations, stopped early after an imaginary phonon (6 atoms, 128 k-points, 16-point q-mesh): 77 s on 60 vCPUs (Intel Xeon).", "Together these used 82 vCPU-minutes."]}}